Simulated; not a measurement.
{"formula": "RbRhSeS", "space_group": "R3m", "property": "spin–orbit splittings at the band edges", "method": {"name": "r²SCAN with spin–orbit coupling", "program": "dft", "known_error": "In our tests on 11 semiconductors with no atom heavier than tellurium, r²SCAN's split-off energies were typically 5% under the measured ones (in Carrier and Wei, arXiv:cond-mat/0403409), while its gaps are usually too narrow, and its spin splittings have had only one test against measurement (Sakano et al., arXiv:1205.3005)."}, "notes": ["The bands, and so the gap, were made self-consistent with spin–orbit coupling, with no atom moved.", "Coordinates of k are in the reciprocal axes of the conventional cell.", "The remaining notes are on the crystal's structure and ground state.", "The gap in r²SCAN is typically 20 to 30% too narrow, by our tests."], "structure": {"cell": {"a": 3.791, "c": 21.77}, "sites": [["Rb", "3a", 0, 0, 0], ["Rh", "3a", 0, 0, 0.491], ["Se", "3a", 0, 0, 0.2138], ["S", "3a", 0, 0, 0.7731]], "relaxed_in": "r²SCAN", "starting_structure": "a calculated one from the Open Quantum Materials Database"}, "values": {"r²SCAN_gap_without_the_coupling_eV": 1.16, "r²SCAN_gap_with_the_coupling_eV": 1.12, "valence_top_at": "near k = (0.12, 0.01, 1.3)", "conduction_bottom_at": "near k = (0.25, 0, 0.75)", "valence_spin_splitting_meV": 29, "conduction_spin_splitting_meV": 20}, "ground_state": {"method": "r²SCAN", "program": "dft", "energy_above_hull_meV_per_atom": 7, "magnetic_order": "none"}, "notes_on_the_results": {"notes": ["Without the coupling, neither edge is a threefold level that lies clear of the other bands, so no split-off energy is given.", "Spins at the valence edge: the band's two branches lie 29 meV apart. The edge is a valley away from the k-points at which time reversal makes them meet, so it has no linear coefficient. Of such points the band comes nearest to the edge at the zone-boundary point k = (0, 0, 1.5), 329 meV lower, near which its branches part by 2αk, with α of 0.25 eV Å across [0 0 1] and next to nothing along it.", "Spins at the conduction edge: the band's two branches lie 20 meV apart. The edge is a valley away from the k-points at which time reversal makes them meet, so it has no linear coefficient."]}, "run_times": {"this_property": ["r²SCAN+SOC single point with band energies (4 atoms, 108 k-points, with a search for the band edges over many further k-points): 11 s on 16 vCPUs (Intel Xeon)."]}}